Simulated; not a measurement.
{"material": "HfO2 with Ce on 12.5% of the cation sites, stress-free", "wanted": "its permittivity, stiffness and piezoelectric constants", "series": ["Fluorite oxides with 4 Ce on cation sites, in a cell of 32 formula units, stress-free: the host changes", "HfO2 with 4 X on cation sites, in a cell of 32 formula units, stress-free: the element X changes", "HfO2 with n Ce on cation sites, in a cell of 32 formula units, stress-free: the number n changes", "HfO2 with 4 Ce on cation sites, in a cell of 32 formula units, stress-free: the dopants' arrangement changes"], "method": "Plane-wave PAW DFT in our DFT code, at 0 K, in a neutral periodic cell of 32 formula units, Hf28Ce4O64, with a smooth cutoff centred at 570 eV (510 in HSE06). Structures were searched with the learned potential PET-MAD, and relaxed on the forces of r²SCAN+rVV10. The cations are in one fixed quasi-random arrangement. The search for the tetragonal phase leans against forms in which Hf and Zr lose their eighth bond, so such a form can lie lower. The cell's edges are relaxed and its angles held, but for the monoclinic one. Values in r²SCAN, PBEsol, LDA and HSE06 are each relaxed again in that functional, on its own lattice. Gaps are between the last filled and the first empty level on four k-points that include Γ, after a search for lower electronic states. Optical permittivities and Born charges are by perturbation theory, on k-points that our DFT code refines. The ions' harmonic response, the stiffness and the Berry phases are by finite differences on the k-point (¼, ¼, ¼), and in HSE06 on those four points.", "definitions": "Permittivities are relative and at fixed strain, stiffnesses are at fixed field, and piezoelectric constants are the proper ones. All are those of one domain, with no part from moving walls, hopping defects or a change of phase. Axes 1, 2 and 3 are x, y and z, which lie along or near each cell's a, b and c. In the polar phase a is the long axis, and c points along the polarisation as counted from the fluorite structure. The tetragonal phase has a cell like the fluorite's, and its fourfold axis is that of its largest shift, which is usually a. d33f is along c, with the plane across it clamped. A mean is a third of the trace. The effective polar frequency is that at which one vibration with all the Born charges' strength would give the ions' part of the permittivity. The shifts are means along axis 3, for a field or a strain along it, and linearity is tested only there. Coordinations are Hoppe's effective ones.", "known_errors": ["Mean errors of r²SCAN+rVV10 against measurements at room temperature, with marks that were set beforehand: monoclinic and polar fluorites' static permittivity, 17% on 4 values (mark 25%); bulk yttria-stabilised zirconia's static permittivity, 21% on 4 values (mark 20%) and 44% on 1 change with doping, which misses; doped tetragonal and cubic films' static permittivity, 41% on 6 values (mark 25%), which misses; yttria-stabilised zirconia's optical permittivity, 9% on 1 value (mark 10%).", "For HfO2 and its alloys alone, the sizes were off by these amounts: static permittivity −31 to +145% (8 values).", "For ZrO2 and its alloys alone, the sizes were off by these amounts: static permittivity −11 to +27% (6 values); optical permittivity +9% (1 value).", "Laboratories differ by up to about half on these permittivities. Stiffnesses, piezoelectric constants, strained films and uncompensated vacancies weren't checked against measurements.", "Against denser k-meshes, in one or two doped cells, the semilocal permittivities, stiffnesses and e33 moved by 0.2% at most, and the shears' e by under 2%, but the one k-point splits tetragonal HfO2's two equal principal values by up to 6%.", "In 16 polar cells VASP, along our DFT code's patterns of shifts, differed on average by 2.9% in the ions' part of ε33, 3.7% in e33 and 0.6% in C33.", "In 3 doped hafnias, the standard deviation between two or three quasi-random arrangements was 0 to 2% in the monoclinic phase's mean static permittivity, 1 to 5% in the polar one's, 18 to 39% in the tetragonal one's and 7 to 43% in e33.", "In 5 doped zirconias, the standard deviation between two or three quasi-random arrangements was 0 to 1% in the monoclinic phase's mean static permittivity, 1 to 10% in the polar one's, 2 to 7% in the tetragonal one's and 3 to 32% in e33."], "doubts": ["Some of these results are doubtful; see the notes after them."], "phases": {"polar orthorhombic (Pca2₁)": {"mean_static_permittivity": {"r²SCAN+rVV10": 23.5, "r²SCAN": 24.3, "PBEsol": 25.0, "LDA": 23.8, "HSE06": 23.4}, "static_permittivity_11_22_33": {"r²SCAN+rVV10": [20.7, 24.9, 24.9], "r²SCAN": [21.3, 25.9, 25.6], "PBEsol": [22.1, 26.9, 26.1], "LDA": [21.1, 25.6, 24.7], "HSE06": [20.3, 24.7, 25.1]}, "mean_optical_permittivity": {"r²SCAN+rVV10": 5.03, "r²SCAN": 5.01, "PBEsol": 5.5, "LDA": 5.52, "HSE06": 4.57}, "e33_C_per_m2": {"r²SCAN+rVV10": -1.57, "r²SCAN": -1.42, "PBEsol": -1.47, "LDA": -1.6, "HSE06": -1.43}, "e31_C_per_m2": {"r²SCAN+rVV10": -1.48, "r²SCAN": -1.77, "PBEsol": -1.39, "LDA": -1.08, "HSE06": -1.85}, "e32_C_per_m2": {"r²SCAN+rVV10": -1.38, "r²SCAN": -1.39, "PBEsol": -1.3, "LDA": -1.24, "HSE06": -1.4}, "e15_C_per_m2": {"r²SCAN+rVV10": -0.18, "r²SCAN": -0.24, "PBEsol": -0.16, "LDA": -0.07, "HSE06": -0.28}, "e24_C_per_m2": {"r²SCAN+rVV10": 0.64, "r²SCAN": 0.62, "PBEsol": 0.68, "LDA": 0.72, "HSE06": 0.54}, "d33_pm_per_V": {"r²SCAN+rVV10": -2.8, "r²SCAN": -2.1, "PBEsol": -2.6, "LDA": -3.2, "HSE06": -2.0}, "d31_pm_per_V": {"r²SCAN+rVV10": -2.4, "r²SCAN": -3.8, "PBEsol": -2.3, "LDA": -0.9, "HSE06": -4.2}, "d32_pm_per_V": {"r²SCAN+rVV10": -1.6, "r²SCAN": -1.4, "PBEsol": -1.6, "LDA": -1.5, "HSE06": -1.3}, "d15_pm_per_V": {"r²SCAN+rVV10": -2.0, "r²SCAN": -3.0, "PBEsol": -1.9, "LDA": -0.8, "HSE06": -3.6}, "d24_pm_per_V": {"r²SCAN+rVV10": 7.1, "r²SCAN": 7.0, "PBEsol": 8.1, "LDA": 8.2, "HSE06": 5.9}, "d33f_pm_per_V": {"r²SCAN+rVV10": -4.07, "r²SCAN": -3.66, "PBEsol": -3.93, "LDA": -4.12, "HSE06": -3.59}, "C11_C22_C33_GPa": {"r²SCAN+rVV10": [375, 397, 388], "r²SCAN": [351, 395, 390], "PBEsol": [360, 382, 375], "LDA": [396, 401, 391], "HSE06": [346, 407, 401]}, "C23_C13_C12_GPa": {"r²SCAN+rVV10": [139, 122, 153], "r²SCAN": [137, 112, 142], "PBEsol": [137, 122, 148], "LDA": [147, 140, 167], "HSE06": [138, 107, 139]}, "C44_C55_C66_GPa": {"r²SCAN+rVV10": [91, 87, 124], "r²SCAN": [89, 81, 119], "PBEsol": [84, 81, 116], "LDA": [89, 89, 126], "HSE06": [92, 79, 119]}, "Hill_bulk_and_shear_moduli_GPa": {"r²SCAN+rVV10": [221, 109], "r²SCAN": [213, 106], "PBEsol": [214, 102], "LDA": [233, 108], "HSE06": [213, 107]}, "gap_eV": {"r²SCAN+rVV10": 2.3, "r²SCAN": 2.26, "PBEsol": 2.02, "LDA": 2.08, "HSE06": 4.0}, "lattice_constants_A": {"r²SCAN+rVV10": [5.272, 5.073, 5.105], "r²SCAN": [5.289, 5.085, 5.12], "PBEsol": [5.266, 5.071, 5.102], "LDA": [5.218, 5.032, 5.06], "HSE06": [5.286, 5.084, 5.117]}, "what_explains_them_in_r²SCAN+rVV10": {"volume_per_cation_site_A3": 34.13, "density_g_per_cm3": 10.006, "by_element": {"Ce": {"coordination": 6.7, "bond_A": 2.267, "bader_charge_e": 2.41, "mean_born_charge_e": 5.49, "shift_against_O_pm_per_MV_per_cm": 1.1, "shift_against_O_pm_per_percent_of_strain": -1.76}, "Hf": {"coordination": 6.8, "bond_A": 2.136, "bader_charge_e": 2.73, "mean_born_charge_e": 5.27, "shift_against_O_pm_per_MV_per_cm": 0.78, "shift_against_O_pm_per_percent_of_strain": -1.04}, "O": {"coordination": 3.4, "bond_A": 2.146, "bader_charge_e": -1.35, "mean_born_charge_e": -2.65}}, "largest_shear_stress_that_the_held_shape_leaves_GPa": 0.6, "anions'_mean_polar_shift_A": 0.268, "effective_polar_frequency_per_cm": 294, "ions'_part_of_the_permittivity_33": {"linear": 19.9, "between fields of ±1 MV/cm": 19.9}, "with_the_ions_clamped": {"e33_C_per_m2": 0.62, "C33_GPa": 436}, "ions'_part_of_e33_C_per_m2": {"linear": -2.19, "between strains of ±0.5%": -2.2}}}, "tetragonal (P4₂/nmc)": {"mean_static_permittivity": {"r²SCAN+rVV10": 26.3, "r²SCAN": 27.4, "PBEsol": 28.5, "LDA": 26.8, "HSE06": 26.9}, "static_permittivity's_principal_values": {"r²SCAN+rVV10": [23.7, 27.6, 27.7], "r²SCAN": [24.5, 28.2, 29.5], "PBEsol": [25.2, 29.6, 30.6], "LDA": [23.8, 27.7, 28.9], "HSE06": [23.5, 27.4, 29.7]}, "mean_optical_permittivity": {"r²SCAN+rVV10": 5.08, "r²SCAN": 5.06, "PBEsol": 5.56, "LDA": 5.58, "HSE06": 4.61}, "Hill_bulk_and_shear_moduli_GPa": {"r²SCAN+rVV10": [235, 84]}, "gap_eV": {"r²SCAN+rVV10": 2.26, "r²SCAN": 2.23, "PBEsol": 2.01, "LDA": 2.06, "HSE06": 3.94}, "lattice_constants_A": {"r²SCAN+rVV10": [5.162, 5.13, 5.136], "r²SCAN": [5.177, 5.142, 5.148], "PBEsol": [5.156, 5.125, 5.131], "LDA": [5.112, 5.083, 5.088], "HSE06": [5.171, 5.138, 5.144]}, "share_of_Hf_and_Zr_with_eight_bonds_of_those_that_vacancies_allow": {"r²SCAN+rVV10": 0.25, "r²SCAN": 0.21, "PBEsol": 0.21, "LDA": 0.25, "HSE06": 0.21}, "what_explains_them_in_r²SCAN+rVV10": {"volume_per_cation_site_A3": 34.0, "density_g_per_cm3": 10.046, "by_element": {"Ce": {"coordination": 7.6, "bond_A": 2.311, "bader_charge_e": 2.41, "mean_born_charge_e": 5.32, "shift_against_O_pm_per_MV_per_cm": 0.81}, "Hf": {"coordination": 6.7, "bond_A": 2.135, "bader_charge_e": 2.73, "mean_born_charge_e": 5.29, "shift_against_O_pm_per_MV_per_cm": 0.88}, "O": {"coordination": 3.4, "bond_A": 2.152, "bader_charge_e": -1.35, "mean_born_charge_e": -2.65}}, "largest_shear_stress_that_the_held_shape_leaves_GPa": 1.0, "anions'_mean_tetragonal_shift_along_a_b_c_A": [0.19, 0.07, 0.11], "effective_polar_frequency_per_cm": 272, "ions'_part_of_the_permittivity_33": {"linear": 22.1, "between fields of ±1 MV/cm": 22.1}}}, "monoclinic (P2₁/c)": {"mean_static_permittivity": {"r²SCAN+rVV10": 19.1, "r²SCAN": 19.6, "PBEsol": 20.1, "LDA": 19.2, "HSE06": 18.7}, "static_permittivity's_principal_values": {"r²SCAN+rVV10": [16.2, 19.7, 21.5], "r²SCAN": [16.8, 20.0, 22.1], "PBEsol": [17.1, 20.5, 22.7], "LDA": [16.2, 19.7, 21.8], "HSE06": [16.2, 19.1, 20.9]}, "mean_optical_permittivity": {"r²SCAN+rVV10": 4.84, "r²SCAN": 4.8, "PBEsol": 5.26, "LDA": 5.29, "HSE06": 4.4}, "Hill_bulk_and_shear_moduli_GPa": {"r²SCAN+rVV10": [164, 85]}, "gap_eV": {"r²SCAN+rVV10": 2.38, "r²SCAN": 2.33, "PBEsol": 2.09, "LDA": 2.16, "HSE06": 4.07}, "lattice_constants_A": {"r²SCAN+rVV10": [5.319, 5.158, 5.221], "r²SCAN": [5.364, 5.183, 5.211], "PBEsol": [5.329, 5.164, 5.21], "LDA": [5.265, 5.116, 5.179], "HSE06": [5.363, 5.188, 5.202]}, "what_explains_them_in_r²SCAN+rVV10": {"angles_deg": [90.0, 90.0, 99.0], "volume_per_cation_site_A3": 35.36, "density_g_per_cm3": 9.658, "by_element": {"Ce": {"coordination": 6.7, "bond_A": 2.252, "bader_charge_e": 2.41, "mean_born_charge_e": 5.47, "shift_against_O_pm_per_MV_per_cm": 0.63}, "Hf": {"coordination": 6.7, "bond_A": 2.132, "bader_charge_e": 2.72, "mean_born_charge_e": 5.2, "shift_against_O_pm_per_MV_per_cm": 0.55}, "O": {"coordination": 3.4, "bond_A": 2.144, "bader_charge_e": -1.34, "mean_born_charge_e": -2.62}}, "effective_polar_frequency_per_cm": 329, "ions'_part_of_the_permittivity_33": {"linear": 14.7, "between fields of ±1 MV/cm": 14.8}}}}, "changes": {"from": "HfO2, stress-free", "the polar phase's mean static permittivity": {"r²SCAN+rVV10": 2.6, "r²SCAN": 2.7, "PBEsol": 2.7, "LDA": 2.7, "HSE06": 2.6, "methods_agree_on_the_sign": "yes"}, "the polar phase's e33, in C/m²": {"r²SCAN+rVV10": -0.17, "r²SCAN": -0.15, "PBEsol": -0.13, "LDA": -0.13, "HSE06": -0.13, "methods_agree_on_the_sign": "yes"}, "the polar phase's d33 with its plane clamped, in pm/V": {"r²SCAN+rVV10": -0.65, "r²SCAN": -0.56, "PBEsol": -0.51, "LDA": -0.48, "HSE06": -0.48, "methods_agree_on_the_sign": "yes"}, "the tetragonal phase's mean static permittivity": {"r²SCAN+rVV10": -53.3, "r²SCAN": -94.7, "PBEsol": -56.9, "LDA": -29.4, "HSE06": -54.4, "methods_agree_on_the_sign": "yes"}, "the monoclinic phase's mean static permittivity": {"r²SCAN+rVV10": 1.8, "r²SCAN": 2.0, "PBEsol": 1.9, "LDA": 1.7, "HSE06": 1.7, "methods_agree_on_the_sign": "yes"}}, "r²SCAN+rVV10_structure_of_the_polar_phase": {"cell_A": [[10.545, 0.0, 0.0], [0.0, 10.146, 0.0], [0.0, 0.0, 10.21]], "fractional_positions": {"Ce": "0.9896 0.9997 0.9953; 0.7599 0.4993 0.7458; 0.4897 0.4980 0.4944; 0.5091 0.2470 0.2426", "Hf": "0.9851 0.9910 0.5015; 0.0178 0.7562 0.7482; 0.0167 0.7561 0.2497; 0.9839 0.4907 0.0029; 0.9859 0.4900 0.4962; 0.0173 0.2623 0.7485; 0.0163 0.2591 0.2545; 0.7646 0.9915 0.7480; 0.7700 0.9878 0.2526; 0.7348 0.7620 0.0068; 0.7356 0.7627 0.5000; 0.7676 0.4893 0.2500; 0.7344 0.2606 0.9955; 0.7360 0.2515 0.4978; 0.4810 0.9896 0.0002; 0.4829 0.9858 0.5059; 0.5163 0.7634 0.7585; 0.5159 0.7617 0.2491; 0.4842 0.4961 0.9989; 0.5137 0.2537 0.7491; 0.2655 0.9907 0.7501; 0.2646 0.9868 0.2549; 0.2338 0.7550 0.9989; 0.2307 0.7582 0.5022; 0.2668 0.4897 0.7511; 0.2616 0.4942 0.2476; 0.2351 0.2637 0.0014; 0.2335 0.2565 0.5021", "O": "0.8629 0.8546 0.8724; 0.8838 0.8530 0.6249; 0.8687 0.8536 0.3763; 0.8795 0.8501 0.1301; 0.9380 0.5937 0.8262; 0.8231 0.5919 0.5548; 0.9340 0.5873 0.3148; 0.8163 0.5902 0.0694; 0.8743 0.3491 0.8782; 0.8881 0.3523 0.6196; 0.8683 0.3527 0.3744; 0.8844 0.3569 0.1272; 0.9292 0.0921 0.8033; 0.8159 0.0832 0.5645; 0.9367 0.0877 0.3205; 0.8138 0.0964 0.0779; 0.6159 0.9004 0.8792; 0.6322 0.8942 0.6285; 0.6168 0.8896 0.3798; 0.6325 0.8973 0.1297; 0.6780 0.6691 0.8359; 0.5838 0.6586 0.5945; 0.6762 0.6534 0.3289; 0.5668 0.6630 0.0733; 0.6079 0.3871 0.8768; 0.6339 0.3765 0.6237; 0.6288 0.3888 0.3712; 0.6364 0.3977 0.1188; 0.6850 0.1605 0.8149; 0.5651 0.1532 0.5691; 0.6861 0.1489 0.3258; 0.5714 0.1567 0.0538; 0.3663 0.8566 0.8782; 0.3833 0.8532 0.6294; 0.3652 0.8468 0.3783; 0.3840 0.8575 0.1267; 0.4346 0.5908 0.8210; 0.3148 0.5950 0.5767; 0.4278 0.5926 0.3043; 0.3155 0.5918 0.0663; 0.3649 0.3555 0.8737; 0.3777 0.3475 0.6277; 0.3556 0.3594 0.3734; 0.3779 0.3651 0.1180; 0.4291 0.0886 0.8219; 0.3154 0.0871 0.5736; 0.4302 0.0740 0.3298; 0.3230 0.0991 0.0827; 0.1222 0.8857 0.8688; 0.1330 0.8941 0.6241; 0.1157 0.8924 0.3760; 0.1408 0.8866 0.1289; 0.1841 0.6564 0.8205; 0.0665 0.6577 0.5720; 0.1795 0.6567 0.3259; 0.0670 0.6594 0.0717; 0.1183 0.3943 0.8758; 0.1340 0.3941 0.6255; 0.1152 0.3919 0.3753; 0.1320 0.3990 0.1254; 0.1763 0.1516 0.8317; 0.0683 0.1585 0.5717; 0.1843 0.1567 0.3243; 0.0733 0.1703 0.0801"}}, "notes_on_the_results": {"doubts": ["In every method the tetragonal cell has distorted with the cell's own period, and only 21 to 25% of the Hf and Zr that could have eight bonds keep them. That can halve its permittivity."]}, "run_times": ["one phase's search with PET-MAD, and its r²SCAN+rVV10 relaxations in our DFT code, 3 runs (96 atoms): 243 to 681 s each on 4 vCPUs (AMD EPYC).", "one phase's search with PET-MAD, and its r²SCAN+rVV10 relaxations in our DFT code, 3 runs (96 atoms): 189 to 419 s each on 8 vCPUs (AMD EPYC).", "r²SCAN+rVV10 relaxations and responses to fields and strains, for 3 phases, in our DFT code (96 atoms): 5,812 s on 8 vCPUs (AMD EPYC).", "the phases relaxed again in r²SCAN, in our DFT code, with steps from PET-MAD (96 atoms): 298 s on 4 vCPUs (AMD EPYC).", "r²SCAN relaxations and responses to fields and strains, for 3 phases, in our DFT code (96 atoms): 3,701 s on 8 vCPUs (AMD EPYC).", "the phases relaxed again in PBEsol, in our DFT code, with steps from PET-MAD (96 atoms): 244 s on 4 vCPUs (AMD EPYC).", "PBEsol relaxations and responses to fields and strains, for 3 phases, in our DFT code (96 atoms): 2,708 s on 8 vCPUs (AMD EPYC).", "the phases relaxed again in LDA, in our DFT code, with steps from PET-MAD (96 atoms): 213 s on 4 vCPUs (AMD EPYC).", "LDA relaxations and responses to fields and strains, for 3 phases, in our DFT code (96 atoms): 2,458 s on 8 vCPUs (AMD EPYC).", "HSE06 relaxations and responses to fields and strains, for 3 phases, in our DFT code (96 atoms): 565 s on one H100."]}